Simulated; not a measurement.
{"formula": "Ba3SrCl4F4", "space_group": "P4mm", "property": "effective masses", "method": {"name": "r²SCAN without spin–orbit coupling or phonons, as the bare bands' conductivity masses, averaged over each edge's carriers at 300 K", "program": "The DFT code and BoltzTraP2 26.3.1", "known_error": "We have no test on bands as narrow as its holes', whose masses depend strongly on the functional, and whose real carriers often hop as small polarons, while in our tests the electrons' masses of 12 semiconductors were 8% off HSE06's."}, "notes": ["A carrier's mass is the harmonic mean over directions.", "The distance to the next band is the least at one k-point, among the states within 0.1 eV of the edge.", "Spin–orbit coupling splits a degenerate valence top, and can make the holes' density-of-states mass lighter.", "The remaining notes are on the crystal's structure and ground state.", "The gap of a halide in r²SCAN is typically 25 to 35% too narrow, by our tests."], "structure": {"cell": {"a": 4.339, "c": 14.357}, "sites": [["Ba", "1a", 0, 0, 0], ["Ba", "1a", 0, 0, 0.4868], ["Ba", "1b", 0.5, 0.5, 0.6974], ["Sr", "1b", 0.5, 0.5, 0.1953], ["Cl", "1a", 0, 0, 0.2661], ["Cl", "1a", 0, 0, 0.7737], ["Cl", "1b", 0.5, 0.5, 0.4096], ["Cl", "1b", 0.5, 0.5, 0.925], ["F", "2c", 0.5, 0, 0.1044], ["F", "2c", 0.5, 0, 0.5924]], "relaxed_in": "r²SCAN", "starting_structure": "a calculated one from the Materials Project"}, "values": {"electron_mass_mₑ": 0.63, "electron_masses_by_direction_mₑ": {"in the ab plane": 0.47, "along c": 1.8}, "electron_density_of_states_mass_mₑ": 0.68, "effective_density_of_conduction_states_at_300_K_per_cm3": 1.4e+19, "conduction_bottom_at": "Γ", "distance_to_the_next_conduction_band_eV": 0.28, "hole_mass_mₑ": 6.9, "hole_masses_by_direction_mₑ": {"in the ab plane": 5.0, "along c": 26}, "hole_density_of_states_mass_mₑ": 10, "effective_density_of_valence_states_at_300_K_per_cm3": 8.5e+20, "valence_top_at": "Γ", "distance_to_the_next_valence_band_eV": 0.0}, "ground_state": {"method": "r²SCAN", "program": "dft", "energy_above_hull_meV_per_atom": 9, "magnetic_order": "none"}, "notes_on_the_results": {"notes": ["Three bands meet at the valence top, to within 5 meV."]}, "run_times": {"this_property": ["r²SCAN single point with band energies, 3 runs (12 atoms, 32 k-points): from 12 s (bands at 1 k-point) to 36 s (bands at 30 k-points) on 4 vCPUs (Intel Xeon), summing to 63 s.", "r²SCAN single point with band energies, 4 runs (12 atoms, 32 k-points): from 11 s to 13 s (both of those: bands at 320 k-points) on 16 vCPUs, summing to 49 s.", "BoltzTraP2, band interpolation and Boltzmann transport (12 atoms, 8 bands, 199 irreducible k-points): 7 s on 4 vCPUs (Intel Xeon).", "Together these used 18 vCPU-minutes."]}}